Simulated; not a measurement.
{"formula": "Sr2CdZrS5", "space_group": "Cmc2_1", "property": "band gap", "method": {"name": "HSE06, without phonons or spin–orbit coupling, but for the values that name the coupling", "program": "dft", "known_error": "In our tests on 150 semiconductors to which it gave 1 to 4 eV, HSE06 missed the measured gap by 0.3 eV on average, and was up to about 1 eV too narrow in ionic ones."}, "notes": ["Coordinates of k are in the reciprocal axes of the conventional cell."], "structure": {"cell": {"a": 3.959, "b": 17.12, "c": 12.78}, "sites": [["Sr", "4a", 0, 0.099, 0], ["Sr", "4a", 0, 0.1312, 0.3699], ["Cd", "4a", 0, 0.4577, 0.2199], ["Zr", "4a", 0, 0.2187, 0.6539], ["S", "4a", 0, 0.0693, 0.6076], ["S", "4a", 0, 0.2741, 0.0158], ["S", "4a", 0, 0.2985, 0.2856], ["S", "4a", 0, 0.3642, 0.6737], ["S", "4a", 0, 0.4964, 0.8996]], "relaxed_in": "r²SCAN", "starting_structure": "a calculated one from the Alexandria database"}, "values": {"band_gap_eV": 1.96, "gap_type": "indirect", "valence_top_at": "Γ", "conduction_bottom_at": "zone-boundary point k = (0, 1, 0)", "least_direct_gap_eV": 2.02, "least_direct_gap_at": "Γ", "band_gap_with_spin_orbit_eV": 1.96}, "ground_state": {"method": "r²SCAN", "program": "dft", "energy_above_hull_meV_per_atom": 39, "band_gap_eV": 1.42, "magnetic_order": "none"}, "notes_on_the_results": {"notes": ["Spin–orbit coupling doesn't change the gap in r²SCAN on this structure, and so is taken not to change HSE06's."]}, "run_times": {"this_property": ["HSE06 single point with band energies (18 atoms, 60 k-points, bands at 2 k-points): 48 s on 32 vCPUs (Intel Xeon).", "r²SCAN+SOC single point with band energies (18 atoms, 24 k-points, with a search for the band edges over many further k-points): 2.7 min on 16 vCPUs (Intel Xeon).", "Together these used 69 vCPU-minutes.", "Of these, the runs added for a study of the band edges with spin–orbit coupling (methods run: r²SCAN+SOC) used 44 vCPU-minutes.", "A calculation may also rest on runs that weren't added for it."]}}